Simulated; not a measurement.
{"property": "adsorption energy", "adsorbate": "Ti(NMe2)4", "adsorbate_name": "tetrakis(dimethylamido)titanium", "adsorbate_formula": "C8H24N4Ti", "surface": "a free sheet of graphene", "series": ["Adsorption of compounds of Ti on a free sheet of graphene, changing the ligands", "Adsorption of the compounds M(NMe2)4 on a free sheet of graphene, changing the central atom M", "Adsorption of Ti(NMe2)4 on layered materials, changing the material"], "definition": "The energy of the slab with one adsorbate, less those of the relaxed clean slab and the free adsorbate, so that a negative one means binding. It has no zero-point, thermal or spin–orbit term.", "method": "Plane-wave PAW DFT, with a dipole correction and Gaussian smearing of 0.2 eV, extrapolated to none. r²SCAN+rVV10 relaxed the slabs at a cutoff of 570 eV with a shifted 3×3 mesh. rev-vdW-DF2 and RPBE-D3 are self-consistent single points on those structures, at 510 eV. D3 is the dftd3 library's, with zero damping for RPBE. The free adsorbate is in a box, at Γ with 0.01 eV of smearing, relaxed from a conformer that the learned potential OrbMol chose. The DFT code's cutoffs are the middle of a smooth edge, and its single points have its search for lower electronic states. The slab's runs have no spin, and that with the adsorbate was tested for a magnetic state.", "slab": "The sheet has the bulk crystal's lattice, and one atom is held so that it can't drift. Its cell has 50 C, and one adsorbate on one side, which is 0.77 per nm².", "search": "The learned potential PET-MAD with D3 and another learned potential proposed poses from 240 starts and 48 further moves. DFT took a few steps in 6 trials, and went on to relax 3. The search was for the whole molecule, and didn't look for its reactions, whose products may lie much lower. Starts were put in contact, so a barrier may lie between the gas and a structure here.", "known_errors": "Against 9 measured energies of hydrocarbons, N₂ and CO on graphite or graphene, r²SCAN+rVV10 passed our check. It missed them by 0.01 eV on average (3% of their mean), and changes between like cases by 0.02 eV (7%). The other methods' errors in the energies were 6% in rev-vdW-DF2 and 6% in RPBE-D3. None of those adsorbates had Ti, so this case counts as unchecked. In 76 adsorptions of molecules on silicon and, less often, its oxide and nitride, mostly weak ones, the mean differences from our values corrected to CCSD(T) were 8% (0.05 eV) for r²SCAN+rVV10, 10% for rev-vdW-DF2, 12% for ωB97M-V, 15% for RPBE-D3 and 17% for HSE06-D3. In 70 random cases, two searches that were at least as thorough as this one differed by over 0.05 eV in five (by up to 1.2 eV, or about 50%), and in a sixth only one of them found a minimum with the molecule whole. So a lower structure is missed in a few per cent or more. In 25 cases, 1.3 to 2 times the area moved the energy by 0.02 eV on average (1%), and 0.19 at most. In 27 cases on nine crystalline faces, a slab half as thick again moved it by 0.01 eV on average (1%) and 0.08 at most, but on rutile TiO₂(110) the thickness moved it by up to 0.3 eV (12%).", "adsorption_energy_eV": {"r²SCAN+rVV10": -0.66, "rev-vdW-DF2": -0.62, "RPBE-D3": -0.66}, "agreement": "The 3 functionals agree on the sign. They span 0.04 eV, or 6% of r²SCAN+rVV10's value.", "log10_of_the_desorption_rate_per_s": {"about": "Only an estimate, which takes the binding energy for the barrier. Its prefactor of 1e16 per second is assumed, and could be off by two or three powers of ten. Each 0.1 eV of error in the energy is about another, and r²SCAN+rVV10 mostly binds too strongly, so the true rate is probably higher, and may lie outside the range. A reaction may come first.", "150 °C": {"r²SCAN+rVV10": 8, "range_over_the_functionals": [8, 9]}, "300 °C": {"r²SCAN+rVV10": 10, "range_over_the_functionals": [10, 11]}}, "in_r²SCAN+rVV10": {"geometry": {"about": "A bond here is a distance within 0.4 Å of the sum of two covalent radii, or 0.3 Å with H.", "binding": "No atom of it is within bonding distance of the surface, and it has no ordinary hydrogen bond.", "pair_that_comes_nearest_to_a_bond_ang": {"adsorbate H to surface C": 2.77}, "height_of_its_lowest_C_over_the_outermost_C_ang": 3.26, "its_most_changed_bonds_free_and_adsorbed_ang": {"Ti–N": [[1.913, 1.931], [1.913, 1.896], [1.913, 1.93], [1.913, 1.91]]}, "largest_move_in_the_slab_but_for_H_ang": {"C": 0.04}, "shortest_distance_to_its_periodic_images_ang": 5.12}, "parts_of_the_energy_eV": {"straining_the_slab": 0.0, "straining_the_adsorbate": 0.09, "between_its_periodic_images_without_the_slab": -0.01, "joining_the_two_in_those_shapes": -0.74}, "rVV10's_term_within_the_whole_eV": -0.53, "bader_charges_e": {"net_on_the_adsorbate's_atoms": 0.01}, "dipole_of_the_free_adsorbate_debye": 0.01, "work_function_clean_and_covered_eV": [4.27, 4.18], "other_relaxed_structures": [{"binding": "No atom of it is within bonding distance of the surface, and it has no ordinary hydrogen bond.", "energy_from_the_same_zero_eV": -0.63}], "structure": {"about": "In Å, from the slab's nearest atom, with z along the outward normal.", "cell_ang": [[12.274, 0.0, 0.0], [-6.137, 10.629, 0.0], [0.0, 0.0, 24.0]], "adsorbate": ["Ti 0.46 -0.27 4.40", "C -1.75 0.95 3.28", "N -1.19 0.64 4.58", "C -2.01 1.07 5.68", "H -2.73 0.47 3.12", "H -1.88 2.03 3.13", "H -1.09 0.59 2.49", "H -2.16 2.16 5.66", "H -1.53 0.81 6.62", "H -3.01 0.61 5.65", "C 1.27 -2.97 3.53", "N 0.18 -2.03 3.65", "C -1.10 -2.69 3.53", "H 1.25 -3.49 2.56", "H 2.24 -2.47 3.62", "H 1.23 -3.74 4.31", "H -1.92 -1.96 3.55", "H -1.27 -3.41 4.34", "H -1.17 -3.25 2.58", "C 1.67 2.33 3.51", "N 1.79 0.90 3.65", "C 3.18 0.48 3.55", "H 0.62 2.63 3.50", "H 2.13 2.69 2.58", "H 2.16 2.87 4.33", "H 3.27 -0.60 3.67", "H 3.62 0.75 2.58", "H 3.79 0.96 4.33", "C 0.76 -1.80 6.94", "N 1.06 -0.60 6.19", "C 1.87 0.33 6.95", "H 0.16 -2.49 6.35", "H 1.68 -2.32 7.25", "H 0.21 -1.56 7.86", "H 2.09 1.22 6.35", "H 1.36 0.64 7.86", "H 2.83 -0.13 7.25"], "nearest_atoms_of_the_slab": ["C 0.00 0.00 0.00", "C 1.23 2.13 0.00", "C -1.23 -0.71 0.00", "C -1.23 -2.13 0.00", "C 0.00 1.42 0.00", "C 1.23 3.54 0.01", "C 0.00 -2.83 0.01", "C 2.45 -2.83 0.03", "C 2.45 1.42 0.01", "C 1.23 -2.13 0.01", "C -2.45 0.00 0.00", "C -2.45 -2.83 0.01", "C 2.45 -4.25 0.03", "C 3.68 2.13 0.02", "C -1.23 2.13 0.00", "C 2.45 0.00 0.01", "C 1.23 -4.96 0.03", "C 0.00 -4.25 0.02", "C 4.91 1.42 0.03", "C 3.68 -0.71 0.03", "C -2.45 1.42 0.01", "C 4.91 0.00 0.03", "C 2.45 4.25 0.02", "C -2.45 -4.25 0.02", "C -1.23 -4.96 0.02", "C 3.68 3.54 0.02", "C -3.68 -0.71 0.02", "C -1.23 3.54 0.02"]}}, "orbital_levels_from_the_vacuum_eV": {"about": "An empty level within 1.2 eV of the vacuum is left out.", "r²SCAN+rVV10": {"free_adsorbate": {"highest_filled": -4.76, "lowest_empty": -1.29}}}, "runs_below": "They are those on the slab with its adsorbate, and any that ran out of memory. The references' had like inputs, and are left out with their warnings. The first steps were stopped after six on purpose, which the DFT code can call a failure.", "run_times": ["run in the DFT code that needed more memory: 79 s on 8 vCPUs (AMD EPYC).", "relaxations with a learned potential, and not DFT (87 atoms): 25 s on one shared H100.", "search for poses with the learned potential PET-MAD-S 1.6.0 and D3 (87 atoms): 1,432 s on 16 vCPUs (AMD EPYC).", "r²SCAN+rVV10 first steps from several poses in the DFT code, 2 runs (87 atoms): 215 to 575 s each on 8 vCPUs (AMD EPYC).", "r²SCAN+rVV10 relaxation, 3 runs (87 atoms): 113 to 809 s each on 8 vCPUs (Intel Xeon).", "r²SCAN+rVV10 single point, 2 runs (87 atoms): 325 to 779 s each on 8 vCPUs (Intel Xeon).", "rev-vdW-DF2 and RPBE single points (87 atoms): 344 s on 8 vCPUs (Intel Xeon)."]}